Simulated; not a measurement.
{"formula": "AlVSbO6", "space_group": "P4_2nm", "property": "surface energy and band edges", "of": {"face": "(0 0 1)", "terminations": ["half a plane of SbO2, with VO2 at 1.54 Å beneath it as cut", "half a plane of SbO2, with AlO2 at 1.49 Å beneath it as cut"]}, "method": {"name": "r²SCAN+U (U = 1 eV on V) on a slab", "program": "dft"}, "notes": ["The cut leaves half of one plane on each side, and a face that ends in a whole plane can have very different values.", "The cut breaks 14.8 Sb–O (1.97 to 1.99 Å), 4.9 Al–O (1.89 Å) and 4.9 V–O (1.94 Å) bonds per nm², for the two new faces together.", "The slab's two sides differ, so its energy and stress are their means, and any pair of numbers is in the order of the terminations.", "The slab is bare and stoichiometric. A learned potential (PET-OMat) chose its cut and starting positions, from which r²SCAN+U relaxed it, with its middle held.", "The values leave out spin–orbit coupling.", "The remaining notes are on the crystal's structure and ground state.", "r²SCAN+U can choose the wrong magnetic order, or give one to a crystal that really has none.", "A U can give moments to a compound with one d electron that really has none, as it does the metal SrVO₃, and VO₂, whose ions really pair."], "caution": "Some of these results are doubtful; see the notes after them.", "structure": {"cell": {"a": 4.498, "c": 8.955}, "sites": [["Al", "2a", 0, 0, 0], ["V", "2a", 0, 0, 0.3317], ["Sb", "2a", 0, 0, 0.6652], ["O", "4c", 0.1896, 0.1896, 0.1627], ["O", "4c", 0.1985, 0.1985, 0.8369], ["O", "4c", 0.2003, 0.2003, 0.4958]], "relaxed_in": "r²SCAN+U (U = 1 eV on V)", "starting_structure": "a guess, made by putting other elements into another crystal's structure, and relaxing or resizing it with learned potentials", "slab": {"atoms": 108, "thickness_A": 26.9, "surface_cell": {"a": 4.5, "b": 9.0, "gamma": 90.0}}}, "values": {"mean_surface_energy_J_per_m2": null, "ionisation_energy_eV": null, "electron_affinity_eV": null}, "ground_state": {"method": "r²SCAN+U", "program": "dft", "energy_above_hull_meV_per_atom": 0, "magnetic_order": "antiferromagnetic"}, "notes_on_the_results": {"notes": ["The slab, or the cell that it's set against, may not have kept the crystal's state of spins and orbitals, since the slab has under a quarter of that cell's gap. So its figures are unreliable, and none is given as a value.", "In the slab's middle, the orbitals that have a U started from the crystal's own filling. Near its faces they went on from a thinner slab's, which had started from that too. The free atoms were slightly shaken. Some or all of the outer V ions ended in another filling than the crystal's. The outer ions' other fillings weren't searched, and one may lie lower."], "on_the_method": {"known_error": "None applies, since it gives no value."}}, "run_times": {"this_property": ["The learned potential PET-OMat, first guess at the structure, which DFT may not use (18 atoms): 11 s on 4 vCPUs (AMD EPYC).", "The learned potential PET-OMat, screening and relaxations of candidate slabs, 4 runs: from 54 s (at most 96 atoms, 1 face) to 4.7 min (at most 96 atoms, 10 faces) on 16 vCPUs (AMD EPYC), summing to 12 min.", "r²SCAN+U relaxation in a fixed cell, 12 runs (spin-polarised): from 24 s (18 atoms, 90 k-points, 5 steps) to 29 min (108 atoms, 45 k-points, cell with vacuum, 7 steps) on 16 vCPUs, summing to 58 min.", "r²SCAN+U relaxation in a fixed cell (36 atoms, 728 k-points, spin-polarised, 7 steps): 6.1 min on 32 vCPUs (AMD EPYC).", "r²SCAN+U single point, 2 runs (18 atoms, spin-polarised): 36 s (90 k-points) and 38 s (96 k-points) on 4 vCPUs (AMD EPYC).", "r²SCAN+U single point, 15 runs (spin-polarised): from 22 s (36 atoms, 45 k-points) to 26 min (108 atoms, 91 k-points, cell with vacuum) on 16 vCPUs, summing to 93 min.", "r²SCAN+U single point with band energies, 3 runs (spin-polarised, cell with vacuum): from 6.7 min (90 atoms, 28 k-points, bands at 35 k-points) to 22 min (108 atoms, 91 k-points, bands at 35 k-points) on 16 vCPUs (AMD EPYC), summing to 36 min.", "r²SCAN+U single point with band energies (18 atoms, 75 k-points, bands at 1 k-point, spin-polarised): 26 s on 4 vCPUs (AMD EPYC).", "HSE06 single point with band energies (18 atoms, 75 k-points, bands at 7 k-points, spin-polarised): 56 s on 16 vCPUs (AMD EPYC).", "HSE06 single point, unfinished, 2 runs (72 atoms, spin-polarised, cell with vacuum): 6.3 h (6 k-points) and 9.2 h (15 k-points) on 16 vCPUs (Intel Xeon).", "HSE06 single point (54 atoms, 8 k-points, spin-polarised, cell with vacuum): 68 min on 16 vCPUs (AMD EPYC).", "Together these used 322 vCPU-hours.", "These runs were for 3 cuts of its faces together."]}}